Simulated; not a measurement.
{"formula": "SrIr2Sb2", "space_group": "C2/m", "property": "Mössbauer parameters", "of": {"nucleus": "121Sb"}, "method": {"name": "r²SCAN", "program": "dft", "known_error": "In our tests its isomer shifts missed 16 measured ones by 0.5 mm/s on average, and its quadrupole couplings missed 83 measured ones of various elements, three of them Sb's, by 10% in the median."}, "notes": ["The parameters are for atoms at rest. Velocities are for the γ ray of 37.13 keV. The coupling is eQVzz, for the ground level's tabulated quadrupole moment Q of −543 mb (Stone, IAEA, INDC(NDS)-0833, 2021).", "The isomer shift is against InSb, from the density at the nucleus by a straight line that is fitted to the measured shifts of 16 sites. In our tests that line put InSb itself at +0.47 mm/s, and not at zero. How well it ranks similar crystals hasn't been tested.", "Spin–orbit coupling is left out, which can move the gradients at and beside Ir and Sb. In our tests it moved some heavy elements' by next to nothing, and Bi's in Bi₂Se₃ by over half."], "caution": "The crystal's structure or ground state is in some doubt; see the notes after the results.", "structure": {"cell": {"a": 5.974, "b": 7.286, "c": 5.98, "beta": 116}, "sites": [["Sr", "2a", 0, 0, 0], ["Ir", "4h", 0, 0.2166, 0.5], ["Sb", "4i", 0.3841, 0, 0.702]], "relaxed_in": "r²SCAN", "starting_structure": "a calculated one from the Alexandria database"}, "values": {"sites": {"Sb": {"isomer_shift_mm_per_s": 1.27, "quadrupole_coupling_mm_per_s": -8.34, "Vzz_1e21_V_per_m2": 19.0, "asymmetry": 0.04, "Vzz_axis": "at 81° to its shortest bond (to Ir)"}}}, "ground_state": {"method": "r²SCAN", "program": "dft", "energy_above_hull_meV_per_atom": 67, "magnetic_order": "none"}, "notes_on_the_results": {"notes": ["By Löwdin's projections, Sb's valence shell holds 1.53 s and 3.35 p electrons, of which the p orbital along the axis of Vzz holds 1.02 electrons, and the two across it 1.17 each on average. These counts move charge from anions to cations, so they compare only between sites with like neighbours, and to about 0.03 electron. In our tests an imbalance of under 0.2 electron followed the gradient poorly. In a few test crystals an s electron was worth about −19 mm/s of shift, and a p electron +1.", "The remaining notes are on the crystal's structure and ground state.", "Another structure of this formula, one from OQMD in space group P4/nmm, lies 43 meV per atom below the crystal."]}, "run_times": {"this_property": ["r²SCAN single point with electric field gradients, 2 runs (5 atoms): 15 s (1,960 k-points) and 16 s (3,757 k-points) on 16 vCPUs (Intel Xeon).", "r²SCAN single point (5 atoms, 768 k-points): 17 s on 4 vCPUs (AMD EPYC).", "Together these used 9.4 vCPU-minutes."]}}